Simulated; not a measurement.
{"series": "the core lines of orthorhombic Hf₀.₅Zr₀.₅O₂ between electrodes, by the electrode", "what_changes": "the electrode, and with it the interfaces' bonds and dipoles", "about": "These values are gathered from the members' own records, and the series may have further members that aren't given here. A pair of members is compared in the methods that have both. The methods disagree on it if two put it in opposite orders, each by more than any stated margin, and it's otherwise too close to tell if one is within that margin. Signs are counted likewise. A percentage is null where the mean size is within the margin. Agreement between methods doesn't show that they're right.", "quantities": [{"quantity": "the mean O 1s binding energy from the Fermi level, in eV", "methods_and_checks": ["XPS binding energies by ΔSCF in VASP 6.6.1, with plane waves to 420 eV and PAW potentials, in the meta-GGA r²SCAN, the meta-GGA LAK and the GGA PBEsol, each self-consistent. A binding energy is the total energy with one core electron taken from one atom, less the ground state's, with the atoms held. The valence electrons relax about the hole. The hole is spherical and has no spin, and the other core electrons are frozen, so there are no multiplets, spin–orbit splittings, satellites or widths. The structures were relaxed beforehand in our DFT code's r²SCAN. The runs have the one k-point (¼, ¼, 0), 0.2 eV of Gaussian smearing and no spin. The electron goes to the Fermi level, so the cell stays neutral. The hole's periodic images are removed by this study's own model of a Gaussian charge between grounded plates, with the oxide's calculated optical permittivity. The metal's electrons screen the hole, partly on its own atom, whose gain is counted in the bands within about 1 eV of the Fermi level. Holes are made only in the metal and within about 5.5 Å of it, since in so small a cell a further one and its images can pull the oxide's conduction band down to the Fermi level. Each binding energy is calculated as a difference from the same line in a gas, and put on an absolute scale by the measured O 1s at 539.9 eV in H₂O (as given in Huang, J. Chem. Theory Comput., 20, 7990, 2024). A shift uses no measured value. Against measurements, this study's HSE06 values (r²SCAN's at metals) were off on average by 0.32 eV (28.4%) in 55 shifts of atoms at interfaces or defects (with the right sign in 50 of the 51 of 0.3 eV or more), 0.33 eV (12.1%) in 16 shifts between layers (with the right sign in 16 of the 16 of 0.3 eV or more) and 0.42 eV (42% of a typical shift of 1 eV) in 38 lines counted from another element's or from a metal's Fermi level. Our marks are 25% with nine right signs in ten for each of the first two groups, and 0.5 eV for the third. By those, the first misses. Without GeO₂'s values, whose miss led us to change Ge's PAW file, the first group was 0.29 eV (26.6%) off, and the first misses. 49 more measured values have no calculated one. A measured peak's assignment to a bonding is itself often inferred, and some were measured on another shell, as Ga's and Ge's 3d. Of the shifts in the first two groups, O's 12 were 0.50 eV (32.1%) off. As a test of the frozen core, HSE06's shifts between gas molecules were set against all-electron ΔSCF in PySCF: O 1s was, on average over 15 shifts, 0.02 eV (1%) off. Each value is a layer's mean, in one small model, and atoms of one bonding differ by a few tenths of an eV in a glass. The core is frozen but for the hole."], "members": [{"member": "in a stack of orthorhombic Hf₀.₅Zr₀.₅O₂ between TiN(111) electrodes", "note": "At a gate the oxide's mean line has the screening of up to three holes, which the metal screens unevenly, so it's uncertain by a few tenths of an eV.", "r²SCAN": 531.57, "LAK": 531.51, "PBEsol": 531.63}, {"member": "in a stack of orthorhombic Hf₀.₅Zr₀.₅O₂ between TiN(111) electrodes with 5.6 more O per nm²", "note": "The oxide's first layer at interface 1 is polarised the other way, which makes a head-to-head wall about 5 Å in, with an extra O atom. The Zr atoms at the head-to-head wall can trap electrons, which then count in the charge state of a defect beside them. At a gate the oxide's mean line has the screening of up to three holes, which the metal screens unevenly, so it's uncertain by a few tenths of an eV.", "r²SCAN": 531.78, "LAK": 531.75, "PBEsol": 531.77}, {"member": "in a stack of orthorhombic Hf₀.₅Zr₀.₅O₂ between W(001) electrodes", "note": "At interface 2 the electrode has drawn O outwards, so that the oxide's outer layers there are rebuilt and have O vacancies of their own. At a gate the oxide's mean line has the screening of up to three holes, which the metal screens unevenly, so it's uncertain by a few tenths of an eV.", "r²SCAN": 531.12, "LAK": 531.06, "PBEsol": 531.21}, {"member": "in a stack of orthorhombic Hf₀.₅Zr₀.₅O₂ between W(001) electrodes with 6.0 more O per nm²", "note": "At a gate the oxide's mean line has the screening of up to three holes, which the metal screens unevenly, so it's uncertain by a few tenths of an eV.", "r²SCAN": 530.7, "LAK": 530.65, "PBEsol": 530.83}], "agreement": {"margin": 0.1, "all methods": {"on_each_member's_sign": {"agree": 4, "disagree": 0}, "on_each_pair's_order": {"agree": 6, "disagree": 0}}, "LAK against r²SCAN": {"on_each_member's_sign": {"agree": 4, "disagree": 0}, "on_each_pair's_order": {"agree": 6, "disagree": 0}, "mean_difference": -0.05, "mean_absolute_difference_as_percent_of_the_mean_size": 0.0, "mean_absolute_difference_in_changes_between_members_as_percent_of_their_mean_size": 2.7}, "PBEsol against r²SCAN": {"on_each_member's_sign": {"agree": 4, "disagree": 0}, "on_each_pair's_order": {"agree": 6, "disagree": 0}, "mean_difference": 0.0675, "mean_absolute_difference_as_percent_of_the_mean_size": 0.0, "mean_absolute_difference_in_changes_between_members_as_percent_of_their_mean_size": 12.2}}}]}